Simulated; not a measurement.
{"formula": "BeAl2O4", "space_group": "Pnma", "property": "the gap and the moments in a hybrid functional", "method": {"name": "a hybrid functional, starting from the crystal as relaxed in r²SCAN", "program": "dft", "settings": {"hybrid": "B3LYP"}, "run_in": "B3LYP", "as_run": ["The DFT code calculated the crystal as relaxed in r²SCAN, with no atom moved, in B3LYP, which has 20% exact exchange at every range, with parameters fitted to molecules."], "in_general": "Bands and any moments are made self-consistent in the hybrid from the ground state's magnetic order, with atoms held and without spin–orbit coupling. The less a crystal screens, the more exact exchange it needs. In our tests against 125 nonmagnetic solids' measured gaps, HSE06 was mostly nearer where PBE0 gave under 5 eV, which averaged 0.5 too wide. PBE0 was nearer above. Beyond 6.5 eV both fell short. The DFT code gives the levels and the moments, and our own scripts find the band edges among them."}, "notes": ["The DFT code calculated the crystal as relaxed in r²SCAN, with no atom moved, in B3LYP, which has 20% exact exchange at every range, with parameters fitted to molecules."], "structure": {"cell": {"a": 9.403, "b": 5.473, "c": 4.422}, "sites": [["Be", "4c", 0.0925, 0.25, 0.4328], ["Al", "4a", 0, 0, 0], ["Al", "4c", 0.2726, 0.25, 0.9949], ["O", "4c", 0.0903, 0.25, 0.7868], ["O", "4c", 0.4333, 0.25, 0.241], ["O", "8d", 0.1632, 0.0157, 0.2568]], "relaxed_in": "r²SCAN", "starting_structure": "a measured one from the Crystallography Open Database"}, "values": {"band_gap_by_B3LYP_in_eV": 8.83}, "notes_on_the_results": {"notes": ["Band gap (B3LYP): 8.83 eV, direct, at Γ. r²SCAN's own gap is 7.35 eV, and direct."]}, "run_times": {"this_calculation": ["B3LYP single point with band energies (28 atoms, 30 k-points, bands at 4 k-points): 40 s on 16 vCPUs (AMD EPYC)."]}}